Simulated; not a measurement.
{"reaction": "Ir(MeCp)(chd) + NH3 → Ir(NH2)(chd) + MeCpH", "what": "Exchange of MeCp in (1,3-cyclohexadiene)(methylcyclopentadienyl)iridium with NH3, in the gas", "ligands": {"MeCp": "methylcyclopentadienyl", "chd": "1,3-cyclohexadiene", "NH2": "amido"}, "about": "Each species is calculated as one uncharged molecule in vacuum, in its lowest form found, whatever its form in a real solid, liquid or vapour. Molecules are chosen to fill series, and some have never been made.", "series": ["Exchange of MeCp in M(MeCp)(chd) with NH3, in the gas", "Exchange of X in Ir(chd)X with NH3, in the gas", "Exchange of MeCp in Ir(MeCp)(chd) with a co-reactant, in the gas"], "method": {"program": "The DFT code, in Gaussian basis sets, with all electrons and scalar relativity (X2C).", "structures": "Shapes, conformers and spins were searched with the learned potential OrbMol-v2. The lowest few of each spin were then relaxed in PBE0-D3(BJ), which also gave the harmonic vibrations. That used x2c-TZVPPall on C and H, and the energies' basis on other atoms.", "energies": "Single points on those structures, each with a search for lower electronic states, in x2c-TZVPPall (quadruple zeta from K on) with added diffuse functions, and with no counterpoise correction. Open shells are unrestricted, and so is a singlet where that lowers it. Each species has the spin that is lowest in ωB97M-V, which is the main method. ωB97M(2) is a double hybrid. Its second-order term can fail badly for a partly filled d shell, above all in the first row.", "CCSD(T)": "On restricted Hartree–Fock orbitals, in x2c-TZVPPall, plus MP2's change on going to x2c-QZVPPall with added diffuse functions. Hf to Hg instead have cc-pwCVTZ-PP and cc-pwCVQZ-PP, with core potentials. The valence is correlated, with any shells just under it, and the rest is frozen. It isn't extrapolated to a complete basis.", "thermal_terms": "An ideal gas at 1 bar, of rigid rotors with PBE0-D3(BJ)'s unscaled harmonic vibrations. The entropy of modes under about 100 cm⁻¹ is damped by Grimme's formula. Only one conformer counts, so entropies and free energies of floppy molecules are rough. All the methods share these terms, and the spin–orbit shift.", "charges_and_bond_orders": "Intrinsic charges and spin populations come from the DFT code's own form of intrinsic atomic orbitals, and bond orders are Wiberg–Mayer indices in similar orbitals.", "spin_orbit_coupling": "Its shift is that of self-consistent two-component PBE0, in a triple-zeta basis with spin–orbit core potentials on heavy atoms. A light degenerate radical has its first-order lowering instead, and a free F, Cl or Br atom has its hydride's shift plus that lowering (an atom's from the DFT code's built-in PBE atom)."}, "check_against_measurements": "This reaction counts as unchecked, as the check had too few cases like it. On 30 measured exchange enthalpies (nearly all the mean, per ligand, of replacing all of a centre's halides, methyls or hydrides with HF or water), ωB97M-V is off by a mean of 5 kJ/mol (11%), and passes the marks that were set beforehand.", "check_of_the_search": "Of 139 random reactions that were searched again, with 2.5 times the effort and other random starts, 0 of 263 species and 2 of 32 saddles came out over 4 kJ/mol lower. The largest fall in a barrier was 41 kJ/mol (13%). The reaction enthalpies moved by a mean of 0.1 kJ/mol (0.04%). That leaves out 1 whose repeat hadn't ended.", "products_less_reactants": {"enthalpy_at_298_K_kJ_per_mol": {"ωB97M-V": 200.5, "PBE0-D3(BJ)": 191.2, "r²SCAN-D4": 174.2, "ωB97M(2)": 216.6, "CCSD(T)": 193.6}, "agreement": "The 5 values agree on its sign. They span 42 kJ/mol, or 21% of ωB97M-V's.", "its_parts_kJ_per_mol": {"ωB97M-V electronic energy": 204.3, "spin–orbit shift": -0.5, "PBE0-D3(BJ) zero-point energy": -1.0, "heating to 298 K": -2.3}, "PBE0-D3(BJ)_entropy_at_298_K_J_per_mol_K": 45, "ωB97M-V_Gibbs_energy_at_1_bar_kJ_per_mol": {"298 K": 187, "500 K": 177, "700 K": 167}, "D3(BJ)_dispersion's_part_of_PBE0's_value_kJ_per_mol": 15.0}, "barrier": {"path": "One step, in the reactant's spin, in which one molecule of the co-reactant binds to the centre, and passes a hydrogen to the leaving ligand's donor atom. No other mechanism was searched, and one may be faster. Any complex of the two reactants isn't calculated here. Where a Lewis acid meets a base such as NH3 or H2O, the barrier from their complex can be higher by 100 kJ/mol or more.", "search": "It's the lowest found in 24 tries with the learned potential OrbMol-v2, refined in PBE0-D3(BJ). Only the potential's own saddle, which lies close by, was followed downhill to both sides.", "check_against_measurements": "This kind of step is unchecked, as the check had no such case. A check on 9 measured activation energies (of β-hydride elimination from alkyls of B, Al and Ga, and of the decay of SiH4, Si2H6 and GeH4) missed its marks, as only 5 gave a saddle in PBE0. With ωB97M-V added for such saddles, 9 of the same cases give one, and ωB97M-V is off by a mean of 10 kJ/mol (6.3%), and most on Si2H6, whose saddle lies under its products. Its changes between like molecules are 83% off, and too few are clear for a verdict.", "notes": ["In enthalpy the saddle lies below the separate products, so parting those takes more than this barrier."], "from_the_separate_reactants_to_the_saddle_without_tunnelling": {"enthalpy_at_298_K_kJ_per_mol": {"ωB97M-V": 175.3, "PBE0-D3(BJ)": 149.6, "r²SCAN-D4": 128.2, "ωB97M(2)": 173.4, "CCSD(T)": 166.9}, "agreement": "The 5 values agree on its sign. They span 47 kJ/mol, or 27% of ωB97M-V's.", "its_parts_kJ_per_mol": {"ωB97M-V electronic energy": 185.2, "spin–orbit shift": -1.6, "PBE0-D3(BJ) zero-point energy": -3.8, "heating to 298 K": -4.6}, "PBE0-D3(BJ)_entropy_at_298_K_J_per_mol_K": -156, "ωB97M-V_Gibbs_energy_at_1_bar_kJ_per_mol": {"298 K": 222, "500 K": 255, "700 K": 287}, "D3(BJ)_dispersion's_part_of_PBE0's_value_kJ_per_mol": -13.1}, "saddle_in_PBE0-D3(BJ)": {"imaginary_wavenumber_cm⁻¹": 892, "breaking": [{"bond": "N–H", "length_Å": 1.47, "order": 0.32}, {"bond": "Ir–C", "length_Å": 3.022, "order": 0.03}], "forming": [{"bond": "C–H", "length_Å": 1.255, "order": 0.54}, {"bond": "Ir–N", "length_Å": 2.053, "order": 0.54}], "moving_hydrogen's_intrinsic_charge_e": 0.24, "centre's_intrinsic_charge_e": 0.75, "atoms_Å": "Ir 0.000 0.000 0.000; C -0.264 0.061 3.010; C -1.235 1.087 2.693; C -2.602 1.137 3.268; C -0.750 1.881 1.678; C 0.623 1.521 1.391; C 0.895 0.357 2.144; H -0.119 -0.271 4.035; H -3.171 0.246 2.982; H -3.152 2.014 2.926; H -2.571 1.153 4.361; H -1.288 2.695 1.212; H 1.352 2.182 0.948; H 1.883 -0.056 2.294; C 1.949 -0.999 -2.065; C 2.197 0.510 -2.023; C 0.971 1.231 -1.521; C -0.334 0.844 -1.913; C -0.572 -0.565 -1.928; C 0.585 -1.316 -1.504; H 2.704 -1.532 -1.483; H 2.017 -1.385 -3.088; H 2.476 0.891 -3.012; H 3.034 0.740 -1.359; H 1.110 2.290 -1.325; H -1.145 1.549 -2.051; H -1.543 -0.988 -2.149; H 0.414 -2.370 -1.302; N -0.859 -1.533 1.061; H -0.789 -0.890 2.382; H -0.218 -2.310 1.191; H -1.696 -1.919 0.638"}}, "rates": {"method": "Transition-state theory for this one path, with no tunnelling or recrossing, for a free precursor molecule in 100 Pa of the co-reactant. It's capped where the step or its reverse would outrun the collisions of hard spheres 5 Å across. Where the two bind by over about 90 kJ/mol, most of the precursor can be held as their complex, and reacts more slowly than this. It's the forward rate alone, in the high-pressure limit, so a small molecule at a reactor's pressure can be far slower, and a surface far faster. The rates aren't checked against measurements, and an error of 10 kJ/mol changes one 8-fold at 300 °C. The methods share their entropies, whose error can be tenfold too, and isn't in the spread.", "200 °C": {"log10_of_the_rate_per_s": {"ωB97M-V": -17.6, "PBE0-D3(BJ)": -14.8, "r²SCAN-D4": -12.4, "ωB97M(2)": -17.4, "CCSD(T)": -16.7}, "spread_across_methods_in_powers_of_ten": 5.2, "in_ωB97M-V": {"set_by": "the saddle", "ΔH_kJ_per_mol": 175, "log10_of_the_prefactor_of_exp(−ΔH/RT)_per_s": 1.7}}, "300 °C": {"log10_of_the_rate_per_s": {"ωB97M-V": -14.2, "PBE0-D3(BJ)": -11.9, "r²SCAN-D4": -9.9, "ωB97M(2)": -14.0, "CCSD(T)": -13.4}, "spread_across_methods_in_powers_of_ten": 4.3, "in_ωB97M-V": {"set_by": "the saddle", "ΔH_kJ_per_mol": 176, "log10_of_the_prefactor_of_exp(−ΔH/RT)_per_s": 1.8}}, "400 °C": {"log10_of_the_rate_per_s": {"ωB97M-V": -11.8, "PBE0-D3(BJ)": -9.8, "r²SCAN-D4": -8.1, "ωB97M(2)": -11.6, "CCSD(T)": -11.1}, "spread_across_methods_in_powers_of_ten": 3.7, "in_ωB97M-V": {"set_by": "the saddle", "ΔH_kJ_per_mol": 177, "log10_of_the_prefactor_of_exp(−ΔH/RT)_per_s": 1.9}}}, "species": [{"species": "Ir(MeCp)(chd)", "name": "(1,3-cyclohexadiene)(methylcyclopentadienyl)iridium", "formula": "C12H15Ir", "spin": "singlet", "spins_tried": ["singlet", "triplet"], "starts_relaxed": {"by the learned potential": 54, "by DFT, until clearly higher": 6}, "in_PBE0-D3(BJ)": {"bonds_to_the_centre": [{"ligand": "MeCp", "count": 1, "binds": "by 5 of its 5 possible donor atoms", "distances_Å": {"Ir–C": [2.173, 2.184, 2.195, 2.249, 2.252]}, "sum_of_those_bonds'_orders": 1.39, "ligand's_intrinsic_charge_e": -0.36}, {"ligand": "chd", "count": 1, "binds": "by 4 of its 4 possible donor atoms", "distances_Å": {"Ir–C": [2.104, 2.106, 2.119, 2.121]}, "sum_of_those_bonds'_orders": 1.98, "ligand's_intrinsic_charge_e": -0.41}], "angles_degrees": {"MeCp–Ir–chd": [175]}, "centre's_charge_e": {"intrinsic": 0.76, "Bader": 0.54}, "dipole_moment_D": 1.13, "highest_filled_level_eV": -5.67, "orbital_gap_eV": 5.47, "zero_point_energy_kJ_per_mol": 624.0, "entropy_at_298_K_J_per_mol_K": 450, "strongest_harmonic_infrared_bands_[cm⁻¹,km/mol]": [[3015, 30], [3030, 126], [3049, 33], [3089, 36], [3139, 61]], "atoms_Å": "Ir 0.000 0.000 0.000; C -2.000 0.080 1.025; C -1.560 -1.269 0.880; C -2.289 -2.362 0.179; C -0.340 -1.409 1.619; C -0.026 -0.130 2.180; C -1.060 0.781 1.826; H -2.896 0.493 0.587; H -2.875 -1.972 -0.654; H -2.975 -2.868 0.864; H -1.595 -3.105 -0.213; H 0.216 -2.322 1.754; H 0.836 0.098 2.788; H -1.109 1.822 2.104; C 1.606 -1.302 -2.245; C 2.654 -0.591 -1.389; C 1.988 0.484 -0.559; C 1.057 1.394 -1.172; C 0.080 0.732 -1.971; C 0.244 -0.698 -1.986; H 1.850 -1.231 -3.312; H 1.571 -2.367 -2.007; H 3.441 -0.149 -2.011; H 3.149 -1.298 -0.720; H 2.618 0.914 0.215; H 1.015 2.457 -0.973; H -0.752 1.259 -2.419; H -0.589 -1.258 -2.404"}}, {"species": "NH3", "name": "ammonia", "formula": "H3N", "smiles": "N", "spin": "singlet"}, {"species": "Ir(NH2)(chd)", "name": "amido(1,3-cyclohexadiene)iridium", "formula": "C6H10IrN", "spin": "singlet", "spins_tried": ["singlet", "triplet"], "starts_relaxed": {"by the learned potential": 54, "by DFT, until clearly higher": 4}, "in_PBE0-D3(BJ)": {"bonds_to_the_centre": [{"ligand": "NH2", "count": 1, "distances_Å": {"Ir–N": 1.886}, "bond_order": 0.9, "relaxed_force_constant_N_per_m": 405, "ligand's_intrinsic_charge_e": -0.34}, {"ligand": "chd", "count": 1, "binds": "by 4 of its 4 possible donor atoms", "distances_Å": {"Ir–C": [2.076, 2.076, 2.124, 2.124]}, "sum_of_those_bonds'_orders": 2.24, "ligand's_intrinsic_charge_e": -0.18}], "angles_degrees": {"N–Ir–chd": [166]}, "centre's_charge_e": {"intrinsic": 0.52, "Bader": 0.54}, "dipole_moment_D": 0.24, "highest_filled_level_eV": -5.8, "orbital_gap_eV": 5.02, "zero_point_energy_kJ_per_mol": 397.0, "entropy_at_298_K_J_per_mol_K": 375, "strongest_harmonic_infrared_bands_[cm⁻¹,km/mol]": [[411, 64], [655, 48], [724, 49], [1044, 26], [3040, 69]], "atoms_Å": "Ir 0.000 0.000 0.000; N 0.317 0.953 -1.597; H 1.136 0.714 -2.142; H -0.199 1.696 -2.041; C -1.803 1.010 2.061; C -2.623 -0.025 1.279; C -1.707 -1.017 0.601; C -0.591 -1.566 1.307; C 0.165 -0.612 2.027; C -0.325 0.726 1.917; H -2.004 2.017 1.689; H -2.069 1.010 3.124; H -3.233 0.465 0.519; H -3.315 -0.564 1.936; H -2.181 -1.670 -0.126; H -0.225 -2.572 1.153; H 1.132 -0.860 2.444; H 0.338 1.509 2.274"}}, {"species": "MeCpH", "name": "1-methylcyclopentadiene", "formula": "C6H8", "smiles": "CC1=CC=CC1", "spin": "singlet"}], "run_times": ["search over shapes, conformers and spins, with the learned potential OrbMol-v2, 4 runs (4 to 28 atoms): 11 to 355 s each on 4 vCPUs (AMD EPYC).", "PBE0-D3(BJ) relaxations and vibrations, in the DFT code (28 atoms): 721 s on 16 vCPUs (AMD EPYC).", "single points in four functionals, with PBE0's charges and bond orders, in the DFT code, 2 runs (28 to 32 atoms): 167 to 255 s each on 16 vCPUs (AMD EPYC).", "PBE0-D3(BJ) relaxations and vibrations, in the DFT code, 2 runs (4 to 14 atoms): 7 to 38 s each on 4 vCPUs (AMD EPYC).", "single points in four functionals, with PBE0's charges and bond orders, in the DFT code, 2 runs (4 to 14 atoms): 15 to 54 s each on 4 vCPUs (AMD EPYC).", "PBE0-D3(BJ) relaxations and vibrations, in the DFT code (18 atoms): 629 s on 8 vCPUs (AMD EPYC).", "single points in four functionals, with PBE0's charges and bond orders, in the DFT code (18 atoms): 406 s on 8 vCPUs (AMD EPYC).", "PBE0 single points without and with spin–orbit coupling, in the DFT code, 2 runs (18 to 28 atoms): 17 to 24 s each on 8 vCPUs (AMD EPYC).", "CCSD(T) in a triple-zeta basis, and MP2 in a quadruple-zeta one, in the DFT code, 2 runs (28 to 32 atoms): 76 to 120 s each on one H200.", "PBE0 single points without and with spin–orbit coupling, in the DFT code, 2 runs (4 to 14 atoms): 3 to 6 s each on 4 vCPUs (AMD EPYC).", "CCSD(T) in a triple-zeta basis, and MP2 in a quadruple-zeta one, in the DFT code (4 atoms): 3 s on 4 vCPUs (AMD EPYC).", "CCSD(T) in a triple-zeta basis, and MP2 in a quadruple-zeta one, in the DFT code (18 atoms): 347 s on 32 vCPUs (AMD EPYC).", "CCSD(T) in a triple-zeta basis, and MP2 in a quadruple-zeta one, in the DFT code (14 atoms): 27 s on 16 vCPUs (AMD EPYC).", "search for the saddle point, with the learned potential OrbMol-v2 (32 atoms): 996 s on 4 vCPUs (AMD EPYC).", "PBE0-D3(BJ) saddle search and vibrations, in the DFT code (32 atoms): 341 s on 16 vCPUs (AMD EPYC).", "PBE0 single points without and with spin–orbit coupling, in the DFT code (32 atoms): 19 s on 16 vCPUs (AMD EPYC)."]}